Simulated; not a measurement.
{"step": "Co(CH3N(CH3)CH2CHN(CH3)CH3)* → Co* + CH3N(CH3)CH2CHN(CH3)CH3*", "face": "CoSi₂(110)", "about": "Part of a network of reactions for the thermal atomic layer deposition of CoSi2 on itself. The slab was cut from the crystal at rev-vdW-DF2's lattice (a = 5.349 Å), and is 7.6 Å thick, with its lowest 60% of atoms held and Co and Si outermost. In rev-vdW-DF2 its surface energy is 16% above that of the lowest face that was tried, (111), at chemical potentials midway between those of the film's equilibria with its two neighbouring solids. In rev-vdW-DF2's tests of this slab with Cl, CO and an adatom, a finer k-mesh than the energies' moved an energy of adsorption by up to 0.03 eV (1.8%), a wider cell (where the site was the same) by 0.02 eV (1.3%), and more held layers by 0.03 eV (1.8%), where the percentages are of those energies' mean size.", "method": "Plane-wave PAW DFT in our DFT code. rev-vdW-DF2 made the structures and vibrations, from starts that learned potentials proposed, and r²SCAN+rVV10, optB88-vdW and RPBE are single points on those structures. optB88-vdW is close kin to rev-vdW-DF2, so their agreement shows little, and RPBE has no dispersion, so it binds large fragments too weakly. A star marks what is adsorbed. Each fragment is alone in its cell on a clean face, where a film that grows is crowded and rough. Energies are electronic, with no zero-point energy unless they say so. The slab is Co30Si60, with its lowest 54 atoms held, in a cell of 1.21 nm² by 27.5 Å, with a dipole correction. Its k-mesh is 2×2 shifted for structures and 3×3 shifted for energies, which are extrapolated from a Gaussian smearing of 0.2 eV. Each energy had a search for lower electronic states. rev-vdW-DF2's also tested for a magnet, and the other methods have spin only where it found one. Wavenumbers are with the slab held still, so by the reduced mass the stretch of a bond to one of its atoms is too low, by up to about half where that atom is much the lighter. Reactants and products are each at their lowest found, and apart, from runs that aren't among those timed here. Atoms count as bonded within 1.22 times the sum of their covalent radii plus 0.1 Å, and hollows of different stacking aren't told apart.", "search": "The learned potential PET-MAD began 32 scans, and refined the lowest, which it also tried at 24 other places. Another learned potential climbed from 32 copies of the lowest tops. A second search began from a low pose of Co(CH3N(CH3)CH2CHN(CH3)CH3)* that DFT had relaxed. DFT tried 5 of the lowest paths, and a lower one may exist. Moves between sites and conformers are taken to be faster than the step. One calculator jumped between all these structures, which is the likely cause of any warning on its trajectory's energy.", "known_errors": ["Against 15 barriers of small molecules on Ru, Rh, Ir and NiAl, derived from measurements (three are those of functionals that match molecular beams, one of them RPBE), the mean absolute error was 0.41 eV (46% of the mean size) in rev-vdW-DF2, 0.50 (55%) in r²SCAN+rVV10, 0.35 (39%) in optB88-vdW and 0.16 (18%) in RPBE. On average rev-vdW-DF2 put the 7 from the gas 0.56 eV (77%) too low, the 5 splittings on the surface 0.29 eV (31%) too low and the 3 recombinations 0.28 eV (22%) too high. In rev-vdW-DF2, 29 differences between them of over 0.2 eV (0.87 on average) were 58% off, and 86% had the right sign. So rev-vdW-DF2 missed our pass mark (0.2 eV and 25%, with differences under 50% off and 85% right in sign). RPBE met it. Trends between faces are barely tested. No measured case had a halogen, a precursor or a large ligand, or was on Mo or a silicide.", "In all 26 whole reactions that were checked against tabulated enthalpies (of metal halides, carbonyls and RuO₄), all four methods put the way from the gaseous precursor to the film too far uphill, by a mean 1.6 to 1.9 eV a molecule (47% to 57% of the mean size). Their spread doesn't show this error, and how it's shared among the steps is unknown.", "A random 162 steps were searched again on PET-MAD alone, about three times as hard and from another seed. In rev-vdW-DF2 its top was over 0.1 eV lower (about 14% of a typical barrier) in 24, and that much higher in 11. Only 10 of the lower ones were converged saddles that lead to the products, and those were at most 0.5 eV lower.", "As a test of the program alone, VASP made r²SCAN+rVV10 single points on the same structures for 1099 steps of smaller fragments without spin. Its barriers differed from our DFT code's by a mean 0.004 eV (0.6% of their mean size), and by at most 0.03."], "outcome": "The top is a saddle that was converged on DFT's forces, with a negative curvature along its mode. DFT relaxations from its two sides gave the structures before and after it. Those could stop at 0.05 eV/Å, so either may be a shelf and no true minimum.", "top_above_the_reactants_eV": {"rev-vdW-DF2": 0.26, "r²SCAN+rVV10": 0.41, "optB88-vdW": 0.23, "RPBE": 0.04, "range": "0.37 eV, 157% of their mean size (0.18 eV without RPBE)"}, "reaction_energy_eV": {"rev-vdW-DF2": -0.55, "r²SCAN+rVV10": -0.54, "optB88-vdW": -0.55, "RPBE": -0.53, "range": "0.02 eV, 4% of their mean size (0.01 eV without RPBE)", "signs": "agree"}, "rates": {"about": "By transition-state theory, at kT/h over the highest in free energy of the top and the two sides, with no tunnelling, diffusion or count of equivalent paths. Where two fragments meet, a constant is per site, and is to be multiplied by both coverages. The adsorbate's atoms vibrate harmonically on a rigid slab, with imaginary modes and those under 50 cm⁻¹ raised to that, which understates the entropy of what is loosely bound.", "°C": [200, 300, 400], "forward": {"rev-vdW-DF2_zero_point_change_to_the_top_eV": -0.04, "rev-vdW-DF2_prefactor_over_the_top_at_300_°C_per_s": "9.7e+12", "log10_rate_constant_per_s": {"rev-vdW-DF2": [10.5, 11.0, 11.3], "r²SCAN+rVV10": [9.0, 9.7, 10.2], "optB88-vdW": [10.8, 11.3, 11.5], "RPBE": [12.9, 13.0, 13.0], "range": [3.9, 3.3, 2.8], "range_without_RPBE": [1.8, 1.6, 1.3]}}, "backward": {"rev-vdW-DF2_zero_point_change_to_the_top_eV": -0.03, "rev-vdW-DF2_prefactor_over_the_top_at_300_°C_per_s": "9.7e+12", "log10_rate_constant_per_s": {"rev-vdW-DF2": [4.7, 6.2, 7.2], "r²SCAN+rVV10": [3.2, 5.0, 6.2], "optB88-vdW": [5.0, 6.4, 7.4], "RPBE": [7.3, 8.3, 9.0], "range": [4.1, 3.3, 2.8], "range_without_RPBE": [1.8, 1.4, 1.2]}}}, "in_rev-vdW-DF2": {"apart": {"Co(CH3N(CH3)CH2CHN(CH3)CH3)*": "Co to 4 Co and 6 Si; C to 1 Si; N to 1 Co", "Co*": "Co to 4 Co and 6 Si", "CH3N(CH3)CH2CHN(CH3)CH3*": "N to 1 Si; C to 1 Si; N to 1 Co"}, "along_the_path": {"before": {"eV_against_the_top_on_the_structures_mesh": -0.26, "parting_Co1–N6_Å": 2.17, "bonded": "Co to 4 Co and 6 Si; C to 1 Si; N to 1 Co"}, "top": {"eV_against_the_top_on_the_structures_mesh": 0.0, "parting_Co1–N6_Å": 3.12, "bonded": "Co to 4 Co and 6 Si; C to 1 Si; N to 1 Co"}, "after": {"eV_against_the_top_on_the_structures_mesh": -0.41, "parting_Co1–N6_Å": 3.28, "bonded": "Co to 4 Co and 6 Si; N to 1 Si; C to 1 Si; N to 1 Co"}}, "at_the_top": {"bonds_to_the_slab_Å": {"Co1–Si(s)": [2.31, 2.33, 2.34, 2.35, 2.42, 2.45], "Co1–Co(s)": [2.57, 2.59, 2.65, 2.65], "C11–Si(s)": [1.99], "N16–Co(s)": [2.21]}, "own_bonds_Å": {"C2–N6": 1.45, "N6–C7": 1.45, "N6–C11": 1.46, "C11–C13": 1.53, "C13–N16": 1.48, "N16–C17": 1.48, "N16–C21": 1.49}, "bader_charge_e": -0.67, "bader_charges_e": {"Co1": -0.22, "C2": 0.34, "N6": -0.98, "C7": 0.33, "C11": -0.21, "C13": 0.3, "N16": -0.93, "C17": 0.29, "C21": 0.29}, "work_function_eV": {"clean": 5.09, "with_it": 3.89}, "d_band_centre_of_the_bonded_atoms_when_clean_eV": -1.29, "largest_move_of_a_slab_atom_Å": 0.28, "wavenumbers_cm-1": "23i 75 88 110 136 155 180 196 204 207 221 230 240 274 289 293 317 348 364 435 453 499 527 577 808 840 927 972 989 1002 1032 1047 1072 1082 1086 1121 1129 1156 1195 1216 1259 1261 1316 1355 1386 1389 1410 1410 1419 1422 1424 1430 1436 1442 1444 1447 1455 2825 2835 2864 2893 2900 2941 2949 2953 2958 2993 2994 2994 2998 3030 3033", "structure_Å": "Co1 0.00 0.00 -0.09; C2 -0.30 -2.09 3.52; H3 0.18 -2.38 4.49; H4 -1.21 -1.52 3.75; H5 -0.58 -3.00 2.98; N6 0.58 -1.28 2.69; C7 0.86 0.02 3.28; H8 1.51 0.61 2.61; H9 1.36 -0.06 4.27; H10 -0.08 0.58 3.41; C11 1.71 -1.99 2.10; H12 1.42 -3.05 2.04; C13 3.01 -1.85 2.88; H14 3.43 -0.83 2.73; H15 2.85 -1.99 3.96; N16 4.04 -2.81 2.41; C17 3.78 -4.13 3.03; H18 3.86 -4.05 4.13; H19 4.52 -4.86 2.67; H20 2.78 -4.50 2.76; C21 5.36 -2.35 2.91; H22 5.62 -1.39 2.46; H23 5.33 -2.25 4.01; H24 6.13 -3.08 2.63; Co(s) -0.59 1.73 -1.90; Co(s) 0.72 -1.82 -1.78; Si(s) 1.34 0.42 -1.96; Si(s) -1.27 -0.51 -1.96; Co(s) 2.52 0.83 -0.05; Co(s) -2.49 -0.91 -0.04; Si(s) -1.92 1.33 0.03; Si(s) -0.70 -2.31 -0.04; Si(s) 0.70 2.25 0.01; Si(s) 1.99 -1.40 0.23; Co(s) 3.98 -2.84 0.20"}}, "run_times": ["a search for a fragment's poses with the learned potential PET-MAD (114 atoms): 1,478 s on 16 vCPUs (AMD EPYC).", "a search for a step's saddles with the learned potential PET-MAD, 2 runs (114 atoms): 1,946 to 3,255 s each on 16 vCPUs (AMD EPYC).", "rev-vdW-DF2 search for a saddle and its ends in our DFT code, with the learned potential PET-MAD choosing the steps, 3 runs (114 atoms): 2,267 to 2,978 s each on 16 vCPUs (AMD EPYC, Intel Xeon).", "rev-vdW-DF2 relaxation of a slab in our DFT code (90 atoms): 25 s on 16 vCPUs (AMD EPYC).", "rev-vdW-DF2 single point on a slab in our DFT code, with a search for lower electronic states, 3 runs (90 to 114 atoms): 54 to 975 s each on 16 vCPUs (Intel Xeon).", "r²SCAN+rVV10 single point on a slab in our DFT code, with a search for lower electronic states, 2 runs (90 to 114 atoms): 262 to 324 s each on 16 vCPUs (Intel Xeon).", "optB88-vdW single point on a slab in our DFT code, with a search for lower electronic states, 2 runs (90 to 114 atoms): 68 to 86 s each on 16 vCPUs (AMD EPYC).", "RPBE single point on a slab in our DFT code, with a search for lower electronic states, 2 runs (90 to 114 atoms): 41 to 65 s each on 16 vCPUs (AMD EPYC).", "searches for saddles and their ends with a learned potential, and not DFT (114 atoms): 43 s on one shared H100.", "rev-vdW-DF2 relaxation of a held top in our DFT code, with the learned potential PET-MAD choosing the steps (114 atoms): 96 s on 16 vCPUs (AMD EPYC).", "rev-vdW-DF2 force constants of an adsorbate by finite differences in our DFT code, 4 runs (114 atoms): 1,065 to 1,440 s each on 16 vCPUs (Intel Xeon)."]}